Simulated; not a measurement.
{"formula": "Y4MgSe7", "space_group": "Cm", "property": "Seebeck coefficient against doping and temperature", "of": {"carriers": "electrons"}, "method": {"name": "Boltzmann equation at a constant relaxation time, on HSE06's bands with spin–orbit coupling, as our own script fitted them to its levels and r²SCAN's", "program": "The DFT code and BoltzTraP2 26.3.1", "known_error": "In our tests on 16 doped crystals with gaps under 1 eV in r²SCAN, it missed 66 measured coefficients by 20 μV/K in the median, and nine in ten by under 70. Our checks add no k-points between the lines that a note describes, so a value can occasionally be off by several times what they show, above all where many bands cross near an edge, as in a supercell."}, "notes": ["Each mass is that of one parabolic band with as many electrons and the same conductivity or Seebeck coefficient.", "While one sign of carrier conducts, the coefficient depends on how the relaxation time changes with energy, and not on its length. The second set of values has scattering in proportion to the density of states, which in doped crystals missed measurements by more, nearly always falling short, and sometimes had the wrong sign.", "The highest power factor is sought among the dopings of 10¹⁷ to 10²¹ per cm³ that give the coefficient the carriers' own sign, and leave the Fermi level within 0.5 eV of the gap.", "Doping only moves the Fermi level in the static crystal's bands, which is crude at 10²¹ per cm³. Phonon drag and polarons are left out, and whether the crystal can be so doped or so heated isn't calculated."], "caution": "Some of these results are doubtful; see the notes after them.", "values": {"net_doping_per_cm3": [1e+18, 1e+19, 1e+20, 1e+21], "seebeck_coefficient_microvolt_per_K": {"300 K": [-447, -254, -92, null], "600 K": [-532, -335, -148, null], "900 K": [-575, -377, -184, null]}, "seebeck_coefficient_with_scattering_by_density_of_states_microvolt_per_K": {"300 K": [-397, -206, -72, null], "600 K": [-494, -299, -128, null], "900 K": [-546, -350, -164, null]}, "seebeck_coefficient_by_axis_microvolt_per_K": {"best conducting": {"300 K": [-452, -258, -95, null], "600 K": [-536, -339, -151, null], "900 K": [-578, -381, -187, null]}, "second": {"300 K": [-446, -253, -93, null], "600 K": [-533, -336, -150, null], "900 K": [-577, -379, -186, null]}, "third": {"300 K": [-415, -217, -22, null], "600 K": [-463, -264, -60, null], "900 K": [-482, -293, -91, null]}}, "conductivity_over_relaxation_time_1e18_per_ohm_m_s": {"300 K": [0.052, 0.51, 4.7, null], "600 K": [0.048, 0.47, 4.5, null], "900 K": [0.045, 0.45, 4.3, null]}, "conductivity_over_relaxation_time_by_axis_1e18_per_ohm_m_s": {"best conducting": {"300 K": [0.097, 0.97, 9.3, null], "600 K": [0.093, 0.93, 9.0, null], "900 K": [0.089, 0.89, 8.7, null]}, "second": {"300 K": [0.047, 0.46, 4.2, null], "600 K": [0.043, 0.43, 4.1, null], "900 K": [0.041, 0.41, 4.0, null]}, "third": {"300 K": [0.011, 0.1, 0.55, null], "600 K": [0.0067, 0.064, 0.39, null], "900 K": [0.0044, 0.043, 0.29, null]}}, "undoped_seebeck_coefficient_microvolt_per_K": {"600 K": -36, "900 K": -56}, "undoped_seebeck_coefficient_with_scattering_by_density_of_states_microvolt_per_K": {"600 K": -69, "900 K": -147}, "undoped_seebeck_coefficient_by_axis_microvolt_per_K": {"best conducting": {"600 K": -888, "900 K": -607}, "second": {"600 K": 1112, "900 K": 822}, "third": {"600 K": -272, "900 K": -204}}, "undoped_conductivity_over_relaxation_time_1e18_per_ohm_m_s": {"600 K": 1.3e-05, "900 K": 0.0016}, "undoped_conductivity_over_relaxation_time_by_axis_1e18_per_ohm_m_s": {"best conducting": {"600 K": 1.6e-05, "900 K": 0.002}, "second": {"600 K": 1.4e-05, "900 K": 0.0015}, "third": {"600 K": 1e-05, "900 K": 0.0012}}, "undoped_carriers_of_each_sign_per_cm3": {"600 K": 140000000000000.0, "900 K": 1.9e+16}, "fermi_level_above_the_conduction_band_bottom_eV": {"300 K": [-0.07, -0.01, 0.1, null], "600 K": [-0.2, -0.07, 0.08, null], "900 K": [-0.34, -0.16, 0.05, null]}, "conductivity_mass_in_electron_masses": {"300 K": [0.55, 0.55, 0.6, null], "600 K": [0.59, 0.6, 0.63, null], "900 K": [0.63, 0.63, 0.65, null]}, "seebeck_mass_in_electron_masses": {"300 K": [0.7, 0.7, 0.7, null], "600 K": [0.67, 0.67, 0.64, null], "900 K": [0.63, 0.63, 0.6, null]}, "highest_power_factor_over_relaxation_time_1e10_W_per_m_K2_s": {"300 K": 4.4, "600 K": 9.9, "900 K": 15}, "doping_at_that_power_factor_per_cm3": {"300 K": 5e+19, "600 K": 9e+19, "900 K": 1e+20}, "seebeck_coefficient_at_that_power_factor_microvolt_per_K": {"300 K": -139, "600 K": -160, "900 K": -166}, "gap_of_these_bands_eV": 1.31}, "structure": {"cell": {"a": 13.087, "b": 3.947, "c": 11.987, "beta": 105.2}, "sites": [["Y", "2a", 0, 0, 0], ["Y", "2a", 0.1191, 0, 0.4373], ["Y", "2a", 0.3066, 0, 0.2003], ["Y", "2a", 0.693, 0, 0.7956], ["Mg", "2a", 0.8896, 0, 0.583], ["Se", "2a", 0.0361, 0, 0.7827], ["Se", "2a", 0.2728, 0, 0.6521], ["Se", "2a", 0.3386, 0, 0.9531], ["Se", "2a", 0.507, 0, 0.5177], ["Se", "2a", 0.6611, 0, 0.056], ["Se", "2a", 0.7492, 0, 0.3647], ["Se", "2a", 0.9657, 0, 0.2215]], "relaxed_in": "r²SCAN+rVV10", "starting_structure": "a calculated one from the Alexandria database"}, "ground_state": {"method": "r²SCAN+rVV10", "program": "dft", "energy_above_hull_meV_per_atom": 15, "magnetic_order": "none"}, "notes_on_the_results": {"notes": ["The bands are r²SCAN's, corrected by a fit to HSE06's own levels at 39 k-points. Near the edges the fit misses a point that is left out of it by about 2 meV, on average.", "The bands have a gap of 1.31 eV, against a gap of 0.96 eV in r²SCAN with spin–orbit coupling.", "Within 0.3 eV of their bottom, the conduction bands have minima at the zone-boundary point k = (1, 0, 0) (one valley). Here k is in the reciprocal axes of the conventional cell. Valleys with a barrier of under 15 meV between them count as one. Where two bands cross, the interpolation can make the crossing look like a valley.", "The sums count the calculated bands' states within 1.2 eV of the band edges, with BoltzTraP2's limit on the Fermi function's argument (fd._FD_XMAX) set to 60. For the second set, our script finds the mean squared velocity at each energy in bins of 0.005 meV, on up to eight randomly shifted k-meshes.", "BoltzTraP2 interpolated the bands from 1,070 k-points that symmetry leaves distinct, and misses further points near the edges by about 1 meV. The crystal's lattice planes lie up to 11.6 Å apart, so each k-point near a band edge was put on a line of 16 across the zone, at right angles to those planes. As a check, the sums were repeated with lines of half as many, and with a Fourier series that is smoother from one line to the next, each time with other random shifts. That changes the given tables of Seebeck coefficients and conductivities by 1% or less, with a coefficient's size taken as at least 86 μV/K and at most 500.", "The undoped values hang on the gap, and the coefficient above all on the assumption that electrons and holes have the same relaxation time. At 600 and 900 K they hold only for a perfect crystal, since a real one's defects can outnumber so few carriers. At 300 K so few carriers cross the gap that they aren't given.", "A null Seebeck coefficient at one doping is where the Fermi level would lie over 0.5 eV beyond the gap, which wasn't calculated.", "The values without an axis are for grains of all orientations side by side. In so low a symmetry the axes are the conductivity's principal ones, which are found anew at each doping and temperature. It can conduct under 5% as well along the third as it does at best, so the coefficient there is of little use, and a few carriers of the other sign can set it.", "The remaining notes are on the crystal's structure and ground state.", "At its size, the gap in r²SCAN+rVV10 is typically 20 to 40% too narrow, by our tests, and can be under half the real one."]}, "run_times": {"this_property": ["r²SCAN single point, 2 runs (12 atoms): 13 s (36 k-points) and 32 s (120 k-points) on 4 vCPUs (AMD EPYC).", "r²SCAN single point with band energies (12 atoms, 36 k-points, bands at 98 k-points): 19 s on 16 vCPUs (AMD EPYC).", "r²SCAN single point with band energies (12 atoms, 36 k-points, bands at 31 k-points): 23 s on 4 vCPUs (AMD EPYC).", "r²SCAN+SOC single point with band energies, 7 runs (12 atoms, 36 k-points): from 19 s (bands at 16 k-points) to 86 s (bands at 76 k-points) on 16 vCPUs, summing to 5.2 min.", "Gaussian-process model of a hybrid's correction to the bands, 3 runs: 3 s each on 4 vCPUs (Intel Xeon), summing to 9 s.", "HSE06+SOC single point with band energies, 5 runs (12 atoms, 25 k-points, bands at 6 k-points, light settings): 2.3 to 3.4 min each on 32 vCPUs (Intel Xeon), summing to 13 min.", "r²SCAN+SOC single point with band energies, 9 runs (12 atoms, 36 k-points): from 84 s (bands at 92 k-points) to 3.3 min (bands at 91 k-points) on 16 vCPUs (Intel Xeon), summing to 21 min.", "BoltzTraP2, band interpolation and Boltzmann transport, 3 runs (12 atoms, 14 bands): from 23 s (546 irreducible k-points) to 38 s (1,070 irreducible k-points) on 4 vCPUs (AMD EPYC), summing to 91 s.", "BoltzTraP2, band interpolation and search for valleys (12 atoms, 14 bands, 255 irreducible k-points): 4 s on 4 vCPUs (AMD EPYC).", "Together these used 14 vCPU-hours."]}}